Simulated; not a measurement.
{"formula": "La5Ni2Pd5", "space_group": "C2/m", "property": "optical response and colour of a metal", "method": {"name": "r²SCAN", "program": "dft", "known_error": "In our tests on 21 metals, its reflectance near 633 nm missed the measured one by 4 percentage points in the median, but by 19 to 28 in copper, TiN and AuAl₂, and in an earlier test by 38 in VN."}, "notes": ["The spectrum is that of independent particles, without local fields or spin–orbit coupling. The free electrons' damping isn't calculated, but taken as 0.1 eV. The transitions between bands are smeared by 0.1 eV, and their lifetimes, which would smooth peaks and dips, are left out.", "A reflectance is a flat surface's at normal incidence, and the colour is that of its mirror reflection in daylight. They and ε are means over polarisations. The film is free-standing and has that mean ε, and the sunlight is AM1.5G. The sphere is far smaller than the wavelength, and a value for a range is a mean over photon energy.", "r²SCAN misplaces the f levels of La, so the transitions from or to them are unreliable.", "The lowest plasmon is taken as the first energy at which ε₁ rises through zero with an ε₂ under 2, or under 5 if that zero is sharp. The strongest peak of energy loss can lie far higher. Over 8 eV ε₁ often grazes zero, so the plasmon can be many eV wide, and another zero could have counted. Its energy hasn't been tested against measurement."], "values": {"unscreened_plasma_energy_of_free_electrons_eV": 2.83, "least_unscreened_plasma_energy_over_polarisations_eV": 2.56, "polarisation_of_plasmon_and_onset": "in the direction in which the crystal conducts best", "lowest_plasmon_eV": 10.56, "interband_onset_eV": null, "reflectance_percent": {"450 nm": 47, "550 nm": 50, "633 nm": 54, "650 nm": 54}, "permittivity_at_633_nm": {"ε1": -1.7, "ε2": 18}, "interband_ε2": {"0.5 eV": 70, "0.75 eV": 37, "1 eV": 28, "1.25 eV": 24, "1.5 eV": 24, "2 eV": 17, "3 eV": 13, "5 eV": 7.3}, "plasmonic_quality_−ε1/ε2_at_633_nm": 0.1, "colour_CIELAB": {"L*": 76, "a*": 1, "b*": 3, "C*": 3}, "sunlight_absorbed_by_an_opaque_piece_percent": 44, "daylight_through_a_10_nm_film_percent": 28, "width_of_hyperbolic_range_eV": 0.0, "absorption_of_a_small_sphere_in_water_um2_per_um3": {"400 to 700 nm": 17, "700 to 1350 nm": 5.9}, "mean_interband_ε2_from_800_to_2500_nm": 32}, "structure": {"cell": {"a": 15.504, "b": 4.047, "c": 11.467, "beta": 130}, "sites": [["La", "2a", 0, 0, 0], ["La", "4i", 0.1051, 0, 0.4137], ["La", "4i", 0.199, 0, 0.8199], ["Ni", "4i", 0.3635, 0, 0.7466], ["Pd", "2d", 0, 0.5, 0.5], ["Pd", "4i", 0.2626, 0, 0.3295], ["Pd", "4i", 0.4268, 0, 0.1392]], "relaxed_in": "r²SCAN", "starting_structure": "a calculated one from the Alexandria database"}, "ground_state": {"method": "r²SCAN", "program": "dft", "energy_above_hull_meV_per_atom": 59, "magnetic_order": "none"}, "notes_on_the_results": {"notes": ["The free electrons' plasma energy is 2.83 eV (3.0 along b, 2.9 along a and 2.6 perpendicular to the ab plane). The plasmon is given for light polarised in the direction in which the crystal conducts best. That polarisation's ε₁ first rises through zero at 2.12 eV, but with an ε₂ of 15 that is too damped to count as a plasmon. The lowest zero that is sharp, or has little loss, is the plasmon at 10.56 eV.", "For light polarised in the direction in which the crystal conducts best, the ε₂ of the transitions between bands is already over 1 at 0.3 eV, the lowest energy that is looked at, so no onset is given. A clear window, in which it stays under 1 just above the plasmon, is looked for only where the plasmon lies under 5 eV.", "At 633 nm, by axis, ε is −3.7 + 18i at 11° from a, −2.2 + 16i along b and 0.80 + 18i at 29° from c. Depending on the polarisation, the reflectance runs from 52 to 56%, a contrast of 5 points by the unrounded values.", "The absorption of a small sphere of it in water has no strong, clear peak between 0.5 and 5 eV, but rises to 72 μm² per μm³ by 5 eV. The sphere's plasmon needs ε₁ near −3.5 and a small ε₂.", "From 1.17 eV to 3.22 eV, ε₁ is negative for one polarisation and positive for another, and that is the widest of several such stretches. But to count as hyperbolic it has to be larger in size than ε₂ in both, and no such range is 0.05 eV wide. Within that stretch it comes nearest at 1.55 eV, where ε is −3.2 + 24i at 10° from a and 3.1 + 23i at 30° from c."]}, "run_times": {"this_property": ["r²SCAN single point with independent-particle optics (12 atoms, 240 k-points, 265 bands, k·p interpolation between the k-points): 1.8 min on 16 vCPUs (AMD EPYC)."]}}